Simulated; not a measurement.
{"layers_of": "acac", "formula": "C5H7O2", "series": "Only the coverage changes.", "abbreviations": {"acac": "acetylacetonate, C5H7O2"}, "face": "NiSi₂(111)", "about": "Part of a network of reactions for the thermal atomic layer deposition of NiSi2 on itself. The slab was cut from the crystal at rev-vdW-DF2's lattice (a = 5.437 Å), and is 10.9 Å thick, with its lowest 50% of atoms held and Si outermost. In rev-vdW-DF2 it had the lowest surface energy of 18 endings of 9 low-index faces that aren't polar, each in its smallest cell, at chemical potentials midway between those of the film's equilibria with its two neighbouring solids. In rev-vdW-DF2's tests of this slab with Cl, CO and an adatom, a finer k-mesh than the energies' moved an energy of adsorption by up to 0.02 eV (2.5%), a wider cell (where the site was the same) by 0.009 eV (1.1%), and more held layers by 0.01 eV (1.2%), where the percentages are of those energies' mean size.", "method": "Plane-wave PAW DFT in our DFT code. rev-vdW-DF2 made the structures and vibrations, from starts that learned potentials proposed, and r²SCAN+rVV10, optB88-vdW and RPBE are single points on those structures. optB88-vdW is close kin to rev-vdW-DF2, so their agreement shows little. RPBE has no dispersion, so it binds large fragments too weakly, to the slab and to each other. A star marks what is adsorbed. Energies are electronic, with no zero-point energy unless they say so. PET-MAD ran with D3 dispersion. The slab is Ni36Si72, with its lowest 54 atoms held, in a cell of 1.15 nm² by 32.5 Å, with a dipole correction. Its k-mesh is 2×2 shifted for structures and 3×3 shifted for energies, which are extrapolated from a Gaussian smearing of 0.2 eV. Each energy had a search for lower electronic states. rev-vdW-DF2's also tested for a magnet, and the other methods have spin only where it found one. Each layer is the lowest that was found with every copy whole and touching the slab, and with no atom of the slab over about 1.8 Å from its site. It has to repeat with the cell, so an order that doesn't fit is missed. Copies may not come within bonding distance, of about 1.25 single bonds, except by metal, Si or B atoms, or as bare P. Nothing here tests a layer against breaking up, or against a compound of the film. The cell holds only a few copies, and some counts can't pack evenly in it. So where the binding jumps, and by how much, depends on the cell as well as on the ligand. ", "known_errors": ["Against 9 binding energies of H, O and small molecules on Ru, Rh and Ir, derived from measurements, the mean absolute error was 0.33 eV (29% of the mean size) in rev-vdW-DF2, 0.49 (43%) in r²SCAN+rVV10, 0.33 (29%) in optB88-vdW and 0.29 (25%) in RPBE. In rev-vdW-DF2, all of them were too strong. RPBE's error is mostly that of NH₃ and two alkanes, which it binds too weakly or not at all. In rev-vdW-DF2, 7 differences between them of over 0.2 eV (0.61 on average) were 25% off, and 100% had the right sign. So rev-vdW-DF2 missed our pass mark (0.2 eV and 25%, with differences under 50% off and 85% right in sign). Trends between faces are barely tested. No measured case had a halogen, a precursor or a large ligand, or was on Mo or a compound.", "Against the 7 densest layers seen in vacuum on Ru and Rh, the mean absolute error was 0.10 of a layer (17% of the mean size) in rev-vdW-DF2, 0.14 (23%) in r²SCAN+rVV10, 0.10 (17%) in optB88-vdW and 0.08 (14%) in RPBE. Ours end where one more molecule binds by under 30 kT, partly at assumed temperatures, and Cl's and Br's were 56% and 31% too dense in rev-vdW-DF2, though slow sticking may limit the measured ones. Against 2 measured falls of binding with coverage on Ru, the mean absolute error was 0.18 eV (41% of the mean size) in rev-vdW-DF2, 0.15 (34%) in r²SCAN+rVV10, 0.18 (40%) in optB88-vdW and 0.07 (16%) in RPBE. So rev-vdW-DF2 met our pass mark (20% in the layers, and 0.2 eV and 50% in the falls). No measured case was of a large ligand, or on Mo or a compound.", "For 42 random fragments and faces, a search twice as long from another seed differed by 0.010 eV a copy on average over 216 counts (4% of their mean change with coverage), and 0.24 at worst, where no atom of the slab had moved by over 0.8 Å. Where one had, it was 0.037 eV a copy on average over 69 counts (11% of their mean change with coverage), and 0.23 at worst.", "In 54 random cases with no spin in the narrower cells, VASP's r²SCAN+rVV10 gave the changes in a copy's mean energy with coverage within 0.011 eV of this program's on average (2.4% of their mean size), and 0.05 eV at worst."], "search": "At each count the learned potential PET-MAD began 48 to 112 relaxations, of ordered and random arrangements and of changes to the lowest. Another learned potential also ranked the lowest, with short anneals. DFT relaxed up to 5 of each count, and a lower one may exist.", "reaction": "5 CH4(g) + 2 H2O(g) → acac* + 8.5 H2(g)", "how_to_read": "A further copy's energy is the mean for those added since the row before. Structures have z from the clean slab's highest atom, and leave out H. Distances between copies leave out H.", "clean_face_in_rev-vdW-DF2": {"sides_Å": [[11.53, 0.0], [-5.77, 9.99]], "repeats_of_its_smallest_cell": 9, "work_function_eV": 4.74, "highest_atoms_Å": "Si 0.06 2.19 -1.44; Si -1.87 5.52 -1.44; Si -3.79 8.85 -1.44; Si 3.90 2.19 -1.44; Si 1.98 5.52 -1.44; Si 0.06 8.85 -1.44; Si 7.75 2.19 -1.44; Si 5.82 5.52 -1.44; Si 3.90 8.85 -1.44; Ni 1.98 1.08 -0.72; Ni 0.06 4.41 -0.73; Ni -1.87 7.74 -0.72; Ni 5.82 1.08 -0.72; Ni 3.90 4.41 -0.72; Ni 1.98 7.74 -0.72; Ni 9.67 1.08 -0.72; Ni 7.75 4.41 -0.72; Ni 5.82 7.74 -0.72; Si 5.82 9.96 0.00; Si 9.67 3.30 0.00; Si 7.75 6.63 0.00; Si -1.87 9.96 0.00; Si 1.98 3.30 0.00; Si 0.06 6.63 0.00; Si 1.98 9.96 0.00; Si 5.82 3.30 0.00; Si 3.90 6.63 0.00"}, "layers": [{"copies": 1, "per_nm²": 0.9, "each_further_copy_eV": {"rev-vdW-DF2": 4.03, "r²SCAN+rVV10": 4.54, "optB88-vdW": 3.78, "RPBE": 5.88, "range": "2.10 eV, 46% of their mean size (0.76 eV without RPBE)", "signs": "agree"}, "in_rev-vdW-DF2": {"copies_by_their_bonds": {"O to 1 Si (×2)": 1}, "bonds_to_the_slab_Å": {"O–Si": "1.74 to 1.75"}, "mean_bader_charge_e": -1.06, "work_function_eV": 3.65, "largest_move_of_a_slab_atom_Å": 0.14, "structure_Å": "C 2.89 11.23 3.26; C 3.02 9.85 2.72; O 2.22 9.55 1.72; C 3.98 8.95 3.20; C 4.32 7.69 2.70; C 5.50 6.94 3.20; O 3.65 7.13 1.71"}}, {"copies": 2, "per_nm²": 1.7, "each_further_copy_eV": {"rev-vdW-DF2": 4.1, "r²SCAN+rVV10": 4.67, "optB88-vdW": 3.8, "RPBE": 6.08, "range": "2.28 eV, 49% of their mean size (0.87 eV without RPBE)", "signs": "agree"}, "mean_of_all_copies_eV": {"rev-vdW-DF2": 4.06, "r²SCAN+rVV10": 4.61, "optB88-vdW": 3.79, "RPBE": 5.98}, "in_rev-vdW-DF2": {"copies_by_their_bonds": {"O to 1 Si (×2)": 2}, "bonds_to_the_slab_Å": {"O–Si": "1.75"}, "to_the_nearest_other_copy_Å": "3.89", "mean_bader_charge_e": -1.16, "work_function_eV": 3.21, "largest_move_of_a_slab_atom_Å": 0.14, "structure_Å": "C 2.89 11.19 3.24; C 2.99 9.80 2.72; O 2.19 9.50 1.73; C 3.94 8.89 3.22; C 4.26 7.62 2.72; C 5.41 6.84 3.24; O 3.59 7.08 1.72; C 3.02 -1.22 3.28; C 2.90 0.14 2.70; O 3.78 0.44 1.76; C 1.90 1.03 3.13; C 1.62 2.34 2.70; C 0.50 3.12 3.29; O 2.32 2.96 1.77"}}, {"copies": 3, "per_nm²": 2.6, "each_further_copy_eV": {"rev-vdW-DF2": 4.59, "r²SCAN+rVV10": 5.2, "optB88-vdW": 4.2, "RPBE": 7.03, "range": "2.83 eV, 54% of their mean size (1.00 eV without RPBE)", "signs": "agree"}, "mean_of_all_copies_eV": {"rev-vdW-DF2": 4.24, "r²SCAN+rVV10": 4.8, "optB88-vdW": 3.93, "RPBE": 6.33}, "in_rev-vdW-DF2": {"copies_by_their_bonds": {"O to 1 Si (×2)": 3}, "bonds_to_the_slab_Å": {"O–Si": "1.73 to 1.80"}, "to_the_nearest_other_copy_Å": "3.23 to 3.28", "mean_bader_charge_e": -1.19, "work_function_eV": 2.93, "largest_move_of_a_slab_atom_Å": 0.17, "structure_Å": "C 4.02 7.85 3.59; C 4.48 6.67 2.81; O 3.75 6.42 1.74; C 5.61 5.95 3.17; C 6.15 4.76 2.65; C 7.45 4.26 3.19; O 5.52 4.01 1.78; C 0.70 3.62 3.28; C 1.64 2.65 2.68; O 2.41 3.14 1.72; C 1.63 1.30 3.04; C 2.45 0.26 2.58; C 2.18 -1.13 3.05; O 3.52 0.45 1.84; C 0.91 10.94 3.22; C 0.92 9.53 2.76; O 1.70 9.25 1.75; C 0.11 8.56 3.36; C -0.19 7.28 2.89; C -1.24 6.45 3.56; O 0.34 6.76 1.81"}}, {"copies": 4, "per_nm²": 3.5, "each_further_copy_eV": {"rev-vdW-DF2": 4.83, "r²SCAN+rVV10": 5.48, "optB88-vdW": 4.45, "RPBE": 6.6, "range": "2.15 eV, 40% of their mean size (1.03 eV without RPBE)", "signs": "agree"}, "mean_of_all_copies_eV": {"rev-vdW-DF2": 4.39, "r²SCAN+rVV10": 4.97, "optB88-vdW": 4.06, "RPBE": 6.4}, "in_rev-vdW-DF2": {"copies_by_their_bonds": {"O to 1 Si (×2)": 2, "O to 1 Si": 2}, "bonds_to_the_slab_Å": {"O–Si": "1.71 to 1.83"}, "to_the_nearest_other_copy_Å": "3.08 to 3.16", "mean_bader_charge_e": -0.93, "work_function_eV": 3.64, "largest_move_of_a_slab_atom_Å": 0.18, "structure_Å": "C 8.05 -1.01 3.60; C 8.33 0.29 2.92; O 7.74 0.46 1.76; C 9.21 1.24 3.46; C 9.73 2.37 2.82; C 10.98 3.02 3.31; O 9.18 2.86 1.75; C 2.17 5.02 4.12; C 3.08 3.82 4.05; O 2.97 2.90 4.88; C 4.04 3.86 2.96; C 5.21 3.15 2.86; C 5.77 2.24 3.90; O 6.03 3.30 1.81; C -1.77 5.70 5.52; C -1.37 6.47 4.26; O -0.27 7.04 4.25; C -2.23 6.55 3.10; C -3.55 6.24 2.96; C -4.47 5.71 4.02; O -4.20 6.44 1.80; C 0.28 -0.78 4.16; C 0.68 -0.56 2.74; O -0.29 -0.43 1.87; C 1.97 -0.50 2.26; C 3.24 -0.32 2.80; C 3.58 -0.25 4.24; O 4.22 -0.11 1.94"}}, {"copies": 5, "per_nm²": 4.3, "each_further_copy_eV": {"rev-vdW-DF2": 4.69, "r²SCAN+rVV10": 5.34, "optB88-vdW": 4.38, "RPBE": 7.21, "range": "2.83 eV, 52% of their mean size (0.96 eV without RPBE)", "signs": "agree"}, "mean_of_all_copies_eV": {"rev-vdW-DF2": 4.45, "r²SCAN+rVV10": 5.05, "optB88-vdW": 4.12, "RPBE": 6.56}, "in_rev-vdW-DF2": {"copies_by_their_bonds": {"O to 1 Si (×2)": 3, "O to 1 Si": 2}, "bonds_to_the_slab_Å": {"O–Si": "1.72 to 1.85"}, "to_the_nearest_other_copy_Å": "3.02 to 3.14", "mean_bader_charge_e": -0.93, "work_function_eV": 3.24, "largest_move_of_a_slab_atom_Å": 0.17, "structure_Å": "C 0.13 -1.17 6.58; C -0.43 -0.32 5.45; O -1.28 0.55 5.73; C 0.08 -0.60 4.12; C -0.14 0.13 2.97; C -0.83 1.43 2.90; O 0.35 -0.39 1.84; C 1.75 2.92 4.20; C 2.30 2.78 2.81; O 1.83 3.63 1.93; C 3.21 1.84 2.36; C 3.63 0.60 2.84; C 3.53 0.14 4.26; O 4.12 -0.26 1.99; C 1.65 9.65 4.14; C 2.19 9.45 2.76; O 1.72 10.27 1.86; C 3.12 8.51 2.33; C 3.53 7.27 2.81; C 3.46 6.80 4.22; O 4.04 6.42 1.96; C 5.32 3.76 4.12; C 6.34 3.44 3.06; O 5.76 3.39 1.86; C 7.68 3.31 3.27; C 8.38 3.35 4.54; C 7.73 2.92 5.85; O 9.57 3.71 4.59; C -0.28 6.39 4.23; C -0.62 6.29 2.78; O 0.37 6.47 1.94; C -1.88 6.03 2.26; C -3.14 6.32 2.76; C -3.48 6.54 4.20; O -4.12 6.48 1.91"}}, {"copies": 6, "per_nm²": 5.2, "each_further_copy_eV": {"rev-vdW-DF2": 5.63, "r²SCAN+rVV10": 6.14, "optB88-vdW": 5.21, "RPBE": 8.49, "range": "3.28 eV, 52% of their mean size (0.93 eV without RPBE)", "signs": "agree"}, "mean_of_all_copies_eV": {"rev-vdW-DF2": 4.64, "r²SCAN+rVV10": 5.23, "optB88-vdW": 4.3, "RPBE": 6.88}, "in_rev-vdW-DF2": {"copies_by_their_bonds": {"O to 1 Si": 4, "O to 1 Si (×2)": 2}, "bonds_to_the_slab_Å": {"O–Si": "1.69 to 1.84"}, "to_the_nearest_other_copy_Å": "2.71 to 3.15", "mean_bader_charge_e": -0.87, "work_function_eV": 4.4, "largest_move_of_a_slab_atom_Å": 0.28, "structure_Å": "C -2.21 9.34 6.65; C -1.44 9.99 5.52; O -0.59 10.86 5.78; C -1.77 9.53 4.17; C -1.47 10.18 3.01; C -0.84 11.50 2.89; O -1.81 9.56 1.85; C 2.98 3.49 6.62; C 2.02 3.27 5.47; O 0.83 2.95 5.71; C 2.59 3.40 4.14; C 1.87 3.44 2.98; C 0.41 3.50 2.87; O 2.54 3.47 1.80; C 0.23 6.16 6.79; C -0.56 6.22 5.50; O -1.79 6.04 5.56; C 0.20 6.47 4.29; C -0.27 6.45 3.01; C -1.66 6.17 2.66; O 0.54 6.74 1.97; C 1.70 9.36 4.07; C 2.37 9.31 2.75; O 1.88 10.15 1.86; C 3.38 8.45 2.31; C 3.72 7.16 2.73; C 3.63 6.56 4.07; O 4.16 6.34 1.80; C 7.53 3.21 6.02; C 6.87 3.61 4.73; O 5.72 4.09 4.79; C 7.53 3.56 3.43; C 8.69 2.91 3.10; C 9.43 1.98 4.00; O 9.26 3.06 1.89; C 6.26 10.03 4.22; C 6.40 9.68 2.78; O 5.87 10.49 1.89; C 7.05 8.57 2.25; C 7.09 7.27 2.71; C 6.90 6.84 4.11; O 7.30 6.33 1.81"}}, {"copies": 7, "per_nm²": 6.1, "mean_of_all_copies_eV": {"rev-vdW-DF2": 5.31, "r²SCAN+rVV10": 5.92, "optB88-vdW": 4.96, "RPBE": 7.79}, "in_rev-vdW-DF2": {"copies_by_their_bonds": {"O to 1 Si": 5, "O to 1 Si (×2)": 2}, "bonds_to_the_slab_Å": {"O–Si": "1.71 to 1.92"}, "to_the_nearest_other_copy_Å": "2.48 to 2.88", "mean_bader_charge_e": -0.87, "work_function_eV": 4.82, "largest_move_of_a_slab_atom_Å": 0.87, "structure_Å": "C -1.10 9.71 6.53; C -2.13 10.08 5.48; O -2.97 10.94 5.73; C -2.01 9.38 4.19; C -2.35 9.91 2.98; C -2.98 11.21 2.78; O -1.93 9.28 1.85; C 2.27 3.75 6.97; C 1.44 3.75 5.70; O 0.24 3.46 5.77; C 2.18 4.04 4.47; C 1.70 3.89 3.21; C 0.30 3.61 2.92; O 2.46 3.95 2.08; C 0.76 6.78 6.65; C -0.11 6.68 5.42; O -1.34 6.56 5.56; C 0.56 6.81 4.14; C -0.02 6.60 2.92; C -1.42 6.20 2.73; O 0.68 6.83 1.78; C 4.09 7.64 6.15; C 3.34 8.53 5.18; O 2.62 9.44 5.64; C 3.45 8.41 3.73; C 3.85 7.38 2.94; C 4.41 6.08 3.33; O 3.71 7.55 1.62; C 5.09 2.93 4.10; C 6.26 3.71 3.65; O 6.28 4.13 2.35; C 7.28 4.04 4.49; C 7.32 3.66 5.91; C 8.44 4.24 6.74; O 6.49 2.90 6.43; C 6.11 10.22 4.18; C 6.03 9.68 2.79; O 5.46 10.42 1.85; C 6.59 8.51 2.33; C 7.19 7.40 2.87; C 7.37 7.15 4.32; O 7.57 6.48 2.00; C 9.19 1.93 3.88; C 8.89 2.27 2.48; O 9.69 3.07 1.80; C 7.78 1.91 1.76; C 6.58 1.30 2.02; C 6.45 0.14 2.90; O 5.56 1.85 1.34"}}], "denser_layers": "The search stopped once further copies bound over 3.5 eV more weakly than a lone one on PET-MAD. Beyond 6 in the cell further copies bind over 3.5 eV more weakly than a lone one in rev-vdW-DF2, so those rows are forced packings. A real layer may saturate well before that, or take up more by rebuilding the face further.", "whether_the_methods_agree_on_further_copies": {"margin_eV": 0.05, "on_each_member's_sign": {"agree": 6, "disagree": 0}, "on_each_pair's_order": {"agree": 12, "disagree": 2, "too_close_to_tell": 1}}, "doubts": ["Some of these results are doubtful; see the notes after them."], "notes_on_the_results": {"doubts": ["With 7 in the cell, atoms of the slab move by up to 0.9 Å, which the listed structures don't show. So those energies include a lifting of atoms or a rebuilding of the face, which wasn't searched for itself. They can lie several eV a cell above the lowest, so no further copy's energy is listed between such a row and the next."]}, "run_times": ["a search for a fragment's layers with the learned potential PET-MAD (234 atoms): 9,397 s on 16 vCPUs (AMD EPYC).", "anneals by molecular dynamics, and relaxations with a learned potential, and not DFT, 7 runs (122 to 206 atoms): 124 to 162 s each on one shared H100.", "relaxations with a learned potential, and not DFT, 7 runs (122 to 206 atoms): 2 to 7 s each on one shared H100.", "rev-vdW-DF2 relaxation of a slab in our DFT code, 31 runs (108 to 206 atoms): 33 to 638 s each on 16 vCPUs (AMD EPYC, Intel Xeon).", "rev-vdW-DF2 single point on a slab in our DFT code, with a search for lower electronic states, 8 runs (108 to 192 atoms): 47 to 1,325 s each on 16 vCPUs (AMD EPYC).", "r²SCAN+rVV10 single point on a slab in our DFT code, with a search for lower electronic states, 7 runs (108 to 192 atoms): 252 to 491 s each on 16 vCPUs (AMD EPYC, Intel Xeon).", "optB88-vdW single point on a slab in our DFT code, with a search for lower electronic states, 7 runs (108 to 192 atoms): 62 to 104 s each on 16 vCPUs (AMD EPYC).", "RPBE single point on a slab in our DFT code, with a search for lower electronic states, 7 runs (108 to 192 atoms): 42 to 104 s each on 16 vCPUs (AMD EPYC).", "rev-vdW-DF2 single point on a slab in our DFT code, with a search for lower electronic states (206 atoms): 260 s on 32 vCPUs (AMD EPYC).", "r²SCAN+rVV10 single point on a slab in our DFT code, with a search for lower electronic states (206 atoms): 575 s on 32 vCPUs (Intel Xeon).", "optB88-vdW single point on a slab in our DFT code, with a search for lower electronic states (206 atoms): 67 s on 32 vCPUs (AMD EPYC).", "RPBE single point on a slab in our DFT code, with a search for lower electronic states (206 atoms): 58 s on 32 vCPUs (AMD EPYC)."]}